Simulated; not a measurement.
{"formula": "Gd1.75Y0.25Ti2O7", "space_group": "Fd-3m", "property": "random alloy", "of": {"alloy": "(Gd1-xYx)2Ti2O7", "x": 0.125}, "method": {"name": "r²SCAN on a special quasirandom cell of 88 atoms, at 0 K and without the entropy of mixing; the gap is HSE06's without spin–orbit coupling, from that cell's highest filled level to its lowest empty one", "program": "The DFT code, and icet 4.0 for the arrangement", "known_error": "In our tests on 35 oxides of early transition metals to which it gave over 4 eV, HSE06's gap was always wider than the measured one, mostly an edge of absorption, by 1.0 eV on average."}, "notes": ["The gap is that of one small arrangement, whose outermost levels may lie on a few atoms, so it can differ in a larger cell.", "In our tests two codes' mixing energies differed by up to 1.3 meV per atom, which here would be 0.07 eV in the interaction parameter.", "r²SCAN can choose the wrong magnetic order for an end member, or give one to a crystal that really has none.", "The cell holds only 2 Y atoms, so it is a rough stand-in for a random alloy.", "The distances are means over each shared site's 8 nearest atoms."], "caution": "Some of these results are doubtful; see the notes after them.", "values": {"band_gap_eV": 4.44, "mixing_energy_meV_per_atom": 0.0, "interaction_parameter_eV_per_shared_site": 0.002, "formation_energy_eV_per_atom": -3.597, "net_spin_moment_μB_per_atom": 0.0, "mean_sizes_of_spin_moments_in_atomic_spheres_μB": {"Gd": 6.82}, "density_g_per_cm3": 6.38, "volume_Å3_per_atom": 11.94, "volume_above_vegards_law_percent": 0.0, "mean_nearest_neighbour_distances_Å": {"Gd–O": 2.43, "Y–O": 2.41}}, "structure": {"origin_choice": 2, "cell": {"a": 10.168}, "sites": [[{"Gd": 0.875, "Y": 0.125}, "16c", 0, 0, 0], ["Ti", "16d", 0.5, 0.5, 0.5], ["O", "8a", 0.125, 0.125, 0.125], ["O", "48f", 0.4222, 0.125, 0.125]], "relaxed_in": "r²SCAN", "starting_structure": "one between the relaxed Gd2Ti2O7 and Y2Ti2O7, both begun in the structure of Gd2Ti2O7, which is a calculated one from the Materials Project"}, "ground_state": {"method": "r²SCAN", "program": "dft", "energy_above_hull_meV_per_atom": 0}, "notes_on_the_results": {"notes": ["By a learned potential, Gd2Ti2O7 would distort in this structure and gain 2 meV per atom. Its energy and volume leave that out, while the alloy's cell was free to distort, so the mixing energy may be too low, and the departure from Vegard's law may be the distortion's.", "The cell's spins were started in the antiferromagnetic order that was found for Gd2Ti2O7. No other start was tried, so a lower state may exist, and a real alloy's spins may be disordered. The mixing energy is taken from each end member's own lowest state, which for Y2Ti2O7 has no moments.", "The structure is the supercell's average, in Gd2Ti2O7's symmetry, and the atoms lie up to 0.04 Å from its sites. A learned potential took the relaxation's first steps, and DFT finished it.", "The formation energy is relative to ferromagnetic hcp Gd, hcp Y (ferromagnetic in r²SCAN, unlike the real metal; the moments lower that metal by about 40 meV per Y atom), ω-Ti (lower in r²SCAN than its usual form) and O₂ molecules.", "The Y₂Ti₂O₇ on the hull lies 9 meV per atom below a measured form, which is in space group Fd-3m (COD 4030878)."]}, "run_times": {"this_property": ["r²SCAN single point, 4 runs (22 atoms, 4×4×4 k-mesh, spin-polarised): from 10 s to 14 s (both of those: light settings) on 4 vCPUs (AMD EPYC), summing to 47 s.", "r²SCAN single point, 5 runs (spin-polarised): from 10 s (22 atoms, 6×6×6 k-mesh) to 22 s (44 atoms, 32 k-points, light settings) on 16 vCPUs (AMD EPYC), summing to 80 s.", "r²SCAN relaxation (22 atoms, 4×4×4 k-mesh, spin-polarised, 5 steps): 10 s on 16 vCPUs (AMD EPYC).", "r²SCAN single point with band energies, 2 runs (22 atoms, 6×6×6 k-mesh, spin-polarised): 20 s (bands at 8 k-points) and 26 s (bands at 51 k-points) on 16 vCPUs (AMD EPYC).", "The learned potential PET-MAD, first guess at the structure, which DFT may not use (22 atoms): 15 s on 4 vCPUs (Intel Xeon).", "r²SCAN single point, 2 runs (22 atoms): 10 s (4×4×4 k-mesh, spin-polarised) and 12 s (6×6×6 k-mesh) on 4 vCPUs (AMD EPYC).", "r²SCAN single point (88 atoms, 45 k-points, spin-polarised): 5.1 min on 16 vCPUs (AMD EPYC).", "r²SCAN relaxation (22 atoms, 4×4×4 k-mesh, 5 steps): 13 s on 4 vCPUs (AMD EPYC).", "r²SCAN relaxation (88 atoms, 12 k-points, spin-polarised, 7 steps): 3.7 min on 16 vCPUs (AMD EPYC).", "r²SCAN single point with band energies, 2 runs (22 atoms, 4×4×4 k-mesh): 8 s (bands at 5 k-points) and 10 s (bands at 20 k-points) on 4 vCPUs (AMD EPYC).", "r²SCAN single point with band energies, 2 runs (88 atoms, 45 k-points, spin-polarised): 5.1 min (bands at 7 k-points) and 7.4 min (bands at 36 k-points) on 16 vCPUs (AMD EPYC).", "The learned potential PET-OMat, relaxations of the shaken end members, with the choice of their supercell (88 atoms): 84 s on 4 vCPUs (Intel Xeon).", "icet and the learned potential PET-OMat, search for a special quasirandom structure, and its relaxation to start DFT from (88 atoms): 92 s on 4 vCPUs (AMD EPYC).", "HSE06 single point with band energies (88 atoms, 8 k-points, bands at 1 k-point, spin-polarised): 14 min on 32 vCPUs (AMD EPYC).", "Together these used 14 vCPU-hours.", "Its runs, timed or not, include those on its pure end members."]}}